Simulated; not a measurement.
{"formula": "Nb2GeC", "space_group": "P6_3/mmc", "property": "optical response and colour of a metal", "method": {"name": "r²SCAN", "program": "dft", "known_error": "In our tests on 21 metals, its reflectance near 633 nm missed the measured one by 4 percentage points in the median, but by 19 to 28 in copper, TiN and AuAl₂, and in an earlier test by 38 in VN."}, "notes": ["The spectrum is that of independent particles, without local fields or spin–orbit coupling. The free electrons' damping isn't calculated, but taken as 0.1 eV. The transitions between bands are smeared by 0.1 eV, and their lifetimes, which would smooth peaks and dips, are left out.", "A reflectance is a flat surface's at normal incidence, and the colour is that of its mirror reflection in daylight. They and ε are means over polarisations. The film is free-standing and has that mean ε, and the sunlight is AM1.5G. The sphere is far smaller than the wavelength, and a value for a range is a mean over photon energy. The dip is the lowest clear local minimum from 390 to 750 nm, and its place is only rough.", "The lowest plasmon is taken as the first energy at which ε₁ rises through zero with an ε₂ under 2, or under 5 if that zero is sharp. The strongest peak of energy loss can lie far higher. Over 8 eV ε₁ often grazes zero, so the plasmon can be many eV wide, and another zero could have counted. Its energy hasn't been tested against measurement."], "values": {"unscreened_plasma_energy_of_free_electrons_eV": 4.58, "least_unscreened_plasma_energy_over_polarisations_eV": 4.37, "polarisation_of_plasmon_and_onset": "along c", "lowest_plasmon_eV": 18.88, "interband_onset_eV": null, "reflectance_percent": {"450 nm": 53, "550 nm": 50, "633 nm": 52, "650 nm": 52}, "permittivity_at_633_nm": {"ε1": 1.8, "ε2": 20}, "dip_in_reflectance": {"wavelength_nm": 570, "reflectance_percent": 48}, "interband_ε2": {"0.5 eV": 37, "0.75 eV": 35, "1 eV": 35, "1.25 eV": 32, "1.5 eV": 31, "2 eV": 19, "3 eV": 17, "5 eV": 11}, "colour_CIELAB": {"L*": 77, "a*": -1, "b*": -2, "C*": 2}, "sunlight_absorbed_by_an_opaque_piece_percent": 43, "daylight_through_a_10_nm_film_percent": 23, "width_of_hyperbolic_range_eV": 0.0, "absorption_of_a_small_sphere_in_water_um2_per_um3": {"400 to 700 nm": 12, "700 to 1350 nm": 4.6}, "mean_interband_ε2_from_800_to_2500_nm": 34}, "structure": {"cell": {"a": 3.265, "c": 12.437}, "sites": [["Nb", "4f", "1/3", "2/3", 0.5934], ["Ge", "2c", "1/3", "2/3", 0.25], ["C", "2a", 0, 0, 0]], "relaxed_in": "r²SCAN", "starting_structure": "a calculated one from the Materials Project"}, "ground_state": {"method": "r²SCAN", "program": "dft", "energy_above_hull_meV_per_atom": 0, "magnetic_order": "none"}, "notes_on_the_results": {"notes": ["The free electrons' plasma energy is 4.58 eV (4.4 across c and 5.0 along c). The plasmon is given for light polarised along c, where the crystal conducts best. That polarisation's ε₁ first rises through zero at 1.23 eV, but with an ε₂ of 30 that is too damped to count as a plasmon. The lowest zero that is sharp, or has little loss, is the plasmon at 18.88 eV.", "Up to 8 eV, the mean ε₂ of the transitions between bands has local peaks of 38 at 0.6 eV and 22 at 2.4 eV. For light polarised along c, the ε₂ of the transitions between bands is already over 1 at 0.3 eV, the lowest energy that is looked at, so no onset is given. A clear window, in which it stays under 1 just above the plasmon, is looked for only where the plasmon lies under 5 eV.", "At 633 nm, by axis, ε is 5.5 + 17i across c and −5.8 + 25i along c. Depending on the polarisation, it reflects 47% across c and 62% along c, a contrast of 15 points.", "The absorption of a small sphere of it in water has no strong, clear peak between 0.5 and 5 eV, but rises to 44 μm² per μm³ by 5 eV. The sphere's plasmon needs ε₁ near −3.5 and a small ε₂.", "From 1.75 eV to 3.59 eV, ε₁ is negative for one polarisation and positive for another, and that is the widest of several such stretches. But to count as hyperbolic it has to be larger in size than ε₂ in both, and no such range is 0.05 eV wide. Within that stretch it comes nearest at 2.00 eV, where ε is 5.7 + 17i across c and −5.7 + 24i along c."]}, "run_times": {"this_property": ["r²SCAN single point with independent-particle optics (8 atoms, 676 k-points, 56 empty bands): 9.5 min on 4 vCPUs (AMD EPYC)."]}}